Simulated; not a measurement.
{"formula": "TiNi4Al5", "space_group": "P4/mmm", "property": "relaxed structure and formation energy", "method": {"name": "r²SCAN", "program": "dft", "known_error": "On alloys and other crystals with few anions or none in our tests, it missed measured formation enthalpies by 0.05 eV per atom and volumes by 1.5% on average. Its competing phases and elements may have used any of our builds. Put on one zero, their energies agreed within 0.13 meV per atom in nine of ten, but about one magnetic run in fifty ended in another state."}, "notes": ["A learned potential took the relaxation's first steps, and DFT finished it. No distortion of lower symmetry was looked for, except any that an order of spins or orbitals brings, so the crystal may be unstable against one.", "The hull is built from a list of measured and predicted phases of these elements, in the same method. Most of those were relaxed by a learned potential and then loosely by DFT, which in a few left the potential's cell as it was.", "In our tests the cohesive energies of 22 transition metals missed by 0.4 eV per atom on average, and a compound carries its elements' errors in proportion.", "The states at the Fermi level are averaged over about 0.1 eV.", "A label such as Ni1 counts that element's sites, in the structure's order.", "The formation energy is relative to ω-Ti (lower in r²SCAN than its usual form), ferromagnetic fcc Ni and fcc Al.", "Our list of phases has no other structure of this formula, so none was compared."], "structure": {"cell": {"a": 2.852, "c": 15.477}, "sites": [["Ti", "1a", 0, 0, 0], ["Ni", "2g", 0, 0, 0.2212], ["Ni", "2g", 0, 0, 0.4071], ["Al", "1d", 0.5, 0.5, 0.5], ["Al", "2h", 0.5, 0.5, 0.1278], ["Al", "2h", 0.5, 0.5, 0.3139]], "relaxed_in": "r²SCAN", "before_relaxation": {"source": "a calculated one from the Alexandria database", "space_group": "P4/mmm", "cell": {"a": 2.887, "c": 15.489}, "sites": [["Ti", "1a", 0, 0, 0], ["Ni", "2g", 0, 0, 0.2202], ["Ni", "2g", 0, 0, 0.4068], ["Al", "1d", 0.5, 0.5, 0.5], ["Al", "2h", 0.5, 0.5, 0.1266], ["Al", "2h", 0.5, 0.5, 0.3136]]}}, "values": {"formation_energy_eV_per_atom": -0.634, "energy_above_hull_meV_per_atom": 11, "cohesive_energy_eV_per_atom": 4.76, "band_gap_eV": 0.0, "states_at_fermi_level_per_eV_per_atom": 0.48, "unenhanced_sommerfeld_coefficient_mJ_per_K2_per_mol_of_atoms": 1.13, "density_g_per_cm3": 5.51, "volume_Å3_per_atom": 12.59, "magnetic_order": "none", "dimensions_of_bonding": 3, "is_polar": false, "nearest_neighbours_Å": {"Ni–Al": 2.47, "Ti–Al": 2.82}, "neighbours": {"Ti": "8 Al at 2.82 Å and 4 Ti at 2.85 Å [cuboctahedron]", "Ni1": "8 Al (4 at 2.47 and 4 at 2.48 Å) and 5 Ni (4 at 2.85 and 1 at 2.88 Å)", "Ni2": "8 Al at 2.48 Å and 6 Ni (4 at 2.85 and 2 at 2.88 Å)", "Al1": "8 Ni at 2.48 Å and 6 Al (4 at 2.85 and 2 at 2.88 Å)", "Al2": "4 Ni at 2.48 Å, 4 Ti at 2.82 Å and 5 Al (4 at 2.85 and 1 at 2.88 Å)", "Al3": "8 Ni (4 at 2.47 and 4 at 2.48 Å) and 6 Al (4 at 2.85 and 2 at 2.88 Å)"}, "shortest_distances_of_other_pairs_Å": {"Ti–Ni": 3.42}, "lowest_mixture_of_other_formulas": [{"formula": "NiAl", "space_group": "Pm-3m", "share_of_atoms": 0.533, "formation_energy_eV_per_atom": -0.676, "structure_is_from": "the Materials Project"}, {"formula": "Ti6Ni7Al16", "space_group": "Fm-3m", "share_of_atoms": 0.387, "formation_energy_eV_per_atom": -0.604, "structure_is_from": "the Materials Project"}, {"formula": "Ni2TiAl", "space_group": "Fm-3m", "share_of_atoms": 0.08, "formation_energy_eV_per_atom": -0.636, "structure_is_from": "the Materials Project"}], "energy_above_that_mixture_meV_per_atom": 11}, "notes_on_the_results": {"notes": ["The relaxed crystal is itself among the listed phases, one from Alexandria.", "No lower state came from starting with parallel or opposed spins."]}, "run_times": {"relaxation_and_ground_state": ["The learned potential PET-OMat, first guess at the structure, which DFT may not use (10 atoms): 9 s on 4 vCPUs (AMD EPYC).", "r²SCAN single point, 9 runs: from 11 s (10 atoms, 64 k-points, spin-polarised) to 71 s (20 atoms, 144 k-points, spin-polarised, light settings) on 4 vCPUs (Intel Xeon), summing to 4.8 min.", "r²SCAN single point (20 atoms, 144 k-points, spin-polarised, light settings): 25 s on 16 vCPUs (Intel Xeon).", "r²SCAN relaxation (10 atoms, 324 k-points, 5 steps): 25 s on 4 vCPUs (Intel Xeon).", "r²SCAN single point with band energies (10 atoms, 392 k-points, bands at 175 k-points): 9 s on 16 vCPUs (Intel Xeon).", "Together these used 31 vCPU-minutes."]}}